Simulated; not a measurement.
{"formula": "Ca3AlP3", "space_group": "P-1", "property": "Bader charges", "method": {"name": "r²SCAN+rVV10, with Bader's analysis of the density", "program": "our DFT code", "known_error": "In our tests on over 100 crystals, our DFT code's and VASP's mean charges of an element differed by 0.01 e in the median, and by about 0.3 e at most, in perchlorates, where our DFT code's match a calculation with all the electrons."}, "notes": ["A Bader charge is not an oxidation state: in a salt it's usually smaller, and in an alloy it also counts how the atoms share the space.", "Our own script averages the atoms' charges, and gives any maximum of the density on a bond between two like atoms of a non-metal or metalloid to those atoms.", "The remaining notes are on the crystal's structure and ground state.", "The gap in r²SCAN+rVV10 is typically 20 to 30% too narrow, by our tests."], "caution": "The crystal's structure or ground state is in some doubt; see the notes after the results.", "values": {"mean_charges_e": {"Ca": 1.44, "Al": 2.14, "P": -2.15}, "mean_basin_volumes_Å3": {"Ca": 15.2, "Al": 6.7, "P": 40.8}}, "structure": {"cell": {"a": 7.062, "b": 7.039, "c": 7.772, "alpha": 65.19, "beta": 89.41, "gamma": 85.69}, "sites": [["Ca", "2i", 0.0368, 0.2877, 0.4223], ["Ca", "2i", 0.1479, 0.2402, 0.9883], ["Ca", "2i", 0.4513, 0.7376, 0.726], ["Al", "2i", 0.363, 0.674, 0.3238], ["P", "2i", 0.2366, 0.6013, 0.0775], ["P", "2i", 0.2524, 0.9749, 0.3604], ["P", "2i", 0.2967, 0.3965, 0.6304]], "relaxed_in": "r²SCAN+rVV10", "starting_structure": "a calculated one from the Open Quantum Materials Database"}, "ground_state": {"method": "r²SCAN+rVV10", "program": "our DFT code", "energy_above_hull_meV_per_atom": 108, "magnetic_order": "none"}, "notes_on_the_results": {"notes": ["The remaining notes are on the crystal's structure and ground state.", "The crystal lies 108 meV per atom above another structure of this formula, one built by analogy with a form of Ca₃InP₃, in space group Pnma."]}, "run_times": {"this_property": ["Our DFT code, r²SCAN+rVV10 single point with Bader charges (14 atoms, 120 k-points): 25 s on 16 vCPUs (Intel Xeon)."]}}